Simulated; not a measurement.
{"material": "Ni₂In₃ on ZnO(0001)", "family": "contacts to zinc oxide and gallium oxide", "design": {"semiconductor": "ZnO", "face": "(0001)", "contact": "Ni2In3"}, "name": "Ni₂In₃ on ZnO(0001)", "semiconductor": "ZnO", "semiconductor_face": "(0001)", "contact": "Ni2In3", "contact_structure": "relaxed from COD 1538148", "contact_space_group": "P-3m1", "spin": "none, so any magnetic order is left out", "terminating_element": null, "segregated_element": null, "method": "Periodic cells of alternating semiconductor and contact, each with two interfaces and its own orientation of the contact, which takes the strain. The learned potential PET-MAD chose each cell's endings and arrangement. Our DFT code then relaxed all but the semiconductor's middle in r²SCAN (PAW, 480 eV). A barrier joins r²SCAN's Fermi level to the bulk's HSE06 band edges through the electrostatic potential in that middle, with spin–orbit coupling in the valence edge. It is the named face's, and the interface energy is the mean of that face's and the opposite one's. The interface energy is against the bulk semiconductor and the strained contact, whose strain energy is the learned potential's, at the chemical potentials given, and against the pure element for any added atoms. A relaxation has settled once its forces are under 0.12 eV/Å and the next step promises under 0.03 eV, or once they are under 0.35 eV/Å and two steps have gained under 0.03 eV.", "check_against_measurements": {"summary": "This method failed its comparison with measurements on such contacts. Against published electron barriers of 28 contacts on ZnO and β-Ga₂O₃, it was 0.57 eV off (root mean square), and 0.28 eV too low on average. The difference between two contacts was 0.75 eV off, which is worse than the 0.25 eV of predicting none, as it makes barriers vary with the metal far more than measured ones do. Compounds and interface energies are unchecked. That comparison came before the search was made to favour stoichiometric faces, and a rerun of most of its cases was still worse than predicting none. The calculated gaps of ZnO and β-Ga₂O₃ are only 2.50 and 4.19 eV, against a measured 3.35 (as quoted in Allen's thesis, University of Canterbury, 2008) and 4.88 (as quoted by Mock et al., Physical Review B 96, 245205, 2017), so hole barriers are probably too low. So these values are this method's, and aren't known to be a real contact's.", "properties": {}}, "notes": ["with one cell, the barrier is that of the arrangement found, and another search could give a different one", "on this polar face the barrier is rough, as the potential's slope in the semiconductor's middle is followed in a straight line to the face", "every interface is clean and at 0 K; the search lets the outer 3 to 4 Å of each crystal mix, which for a reactive metal can take up most or all of the contact, as that may be only 11 Å thick", "the search is short and can miss the lowest arrangement, and the barriers have no image lowering or band bending", "the k-mesh is shifted to leave out the zone's centre, so states at a band's very edge aren't sampled; a negative barrier means that the Fermi level lies in the band, and its size is rough", "VASP supplied the band edges' small steps from the k-mesh to the true extrema, and the spin–orbit shift", "the search could add or remove outer atoms, so the element that meets the contact needn't be the one that usually ends this face"], "caution": "Some of these results are doubtful; see the notes after them.", "electron_barrier_eV": -0.19, "hole_barrier_eV": 2.69, "hse06_band_gap_eV": 2.5, "interface_energy_J_per_m2": 0.02, "values_are": "means over the cells", "cells_without_a_result": 0, "barrier_standard_error_eV": 0.27, "barrier_standard_error_is": "from the 0.27 eV by which such a contact's cells usually scatter", "chemical_potentials_against_the_elements_eV": {"Zn": -1.64, "O": -1.64, "Ni": -0.28, "In": -0.19}, "cells": [{"contact_face": "(0001)", "contact_strains_percent": [-2.3, -2.3], "area_angstrom2": 63.6, "formula": "In35Ni19O63Zn55", "electron_barrier_eV": -0.19, "hole_barrier_eV": 2.69, "interface_energy_J_per_m2": 0.02, "rough_electron_barrier_at_the_opposite_face_eV": 0.86, "k_mesh": [4, 4, 1], "largest_force_eV_per_angstrom": 0.066, "relaxation_settled": true, "thickest_mixed_layer_angstrom": 0.0, "contact_atoms": 54, "contact_atoms_over_3.6_angstrom_from_the_semiconductors": 39, "structure_from_the_learned_potential": {"lattice_angstrom": [[-1.619, 8.415, 0.0], [-6.478, -5.61, 0.0], [-2.075, -1.16, 37.269]], "species": ["In", "In", "In", "In", "Ni", "Ni", "Ni", "In", "In", "In", "In", "O", "O", "O", "O", "O", "O", "O", "Zn", "Zn", "Zn", "Zn", "Zn", "Zn", "O", "O", "O", "O", "O", "O", "O", "Zn", "Zn", "Zn", "Zn", "Zn", "Zn", "Zn", "O", "O", "O", "O", "O", "O", "O", "Zn", "Zn", "Zn", "Zn", "Zn", "Zn", "Zn", "O", "O", "O", "O", "O", "O", "O", "Zn", "Zn", "Zn", "Zn", "Zn", "Zn", "Zn", "O", "O", "O", "O", "O", "O", "O", "Zn", "Zn", "Zn", "Zn", "Zn", "Zn", "Zn", "O", "O", "O", "O", "O", "O", "O", "Zn", "Zn", "Zn", "Zn", "Zn", "Zn", "Zn", "O", "O", "O", "O", "O", "O", "O", "Zn", "Zn", "Zn", "Zn", "Zn", "Zn", "Zn", "O", "O", "O", "O", "O", "O", "O", "Zn", "Zn", "Zn", "Zn", "Zn", "Zn", "Zn", "O", "O", "O", "O", "O", "O", "O", "In", "In", "In", "In", "In", "In", "In", "Ni", "Ni", "Ni", "Ni", "In", "In", "In", "In", "Ni", "Ni", "Ni", "Ni", "In", "In", "In", "In", "In", "In", "In", "In", "Ni", "Ni", "Ni", "Ni", "In", "In", "In", "In", "Ni", "Ni", "Ni", "Ni", "In", "In", "In", "In"], "cartesian_positions_angstrom": [[-5.125, -3.976, -14.407], [-1.959, -1.299, -14.41], [-2.772, 3.16, -14.28], [-6.03, 0.244, -14.316], [-1.14, 1.294, -13.612], [-4.391, -1.678, -13.6], [-5.139, 2.571, -13.199], [-7.757, 2.16, -12.737], [-3.468, 0.56, -12.708], [-6.668, -2.006, -12.278], [-4.93, 4.868, -11.782], [-4.88, 2.682, -11.184], [-5.07, -2.752, -10.84], [-3.248, 5.66, -10.885], [-6.534, -0.167, -10.783], [-8.054, 2.674, -10.678], [-1.515, 2.863, -10.688], [-3.278, 0.101, -10.634], [-6.351, 1.729, -10.153], [-3.243, 2.071, -10.131], [-1.694, -0.986, -10.102], [-4.866, -0.942, -10.024], [-1.776, 4.758, -10.024], [-6.469, -3.892, -9.998], [-6.435, 1.835, -8.204], [-3.242, 1.913, -8.191], [-1.618, -0.925, -8.147], [-4.85, -0.931, -8.093], [-1.641, 4.7, -8.088], [-6.485, -3.77, -8.078], [-4.87, 4.675, -8.122], [-3.323, 5.601, -7.514], [-4.814, -2.838, -7.518], [-4.864, 2.867, -7.535], [-3.225, 0.044, -7.524], [-8.064, 2.746, -7.512], [-1.621, 2.817, -7.495], [-6.48, -0.007, -7.482], [-4.866, -2.8, -5.522], [-6.476, 0.001, -5.519], [-3.234, 0.012, -5.549], [-4.861, 2.797, -5.543], [0.008, -0.009, -5.542], [-1.623, 2.805, -5.527], [-3.24, 5.619, -5.521], [-6.476, -3.744, -4.912], [-1.629, 4.679, -4.906], [-4.849, -0.937, -4.91], [-6.47, 1.87, -4.899], [-1.621, -0.932, -4.908], [-3.246, 1.875, -4.904], [-4.862, 4.672, -4.916], [-6.478, -3.74, -2.929], [-1.619, 4.675, -2.929], [-4.858, -0.935, -2.929], [-6.478, 1.87, -2.929], [-1.619, -0.935, -2.929], [-3.239, 1.87, -2.929], [-4.858, 4.675, -2.929], [-4.858, -2.805, -2.296], [-6.478, 0.0, -2.296], [-3.239, 0.0, -2.296], [-4.858, 2.805, -2.296], [0.0, 0.0, -2.296], [-1.619, 2.805, -2.296], [-3.239, 5.61, -2.296], [-4.858, -2.805, -0.316], [-6.478, 0.0, -0.316], [-3.239, 0.0, -0.316], [-4.858, 2.805, -0.316], [0.0, 0.0, -0.316], [-1.619, 2.805, -0.316], [-3.239, 5.61, -0.316], [-6.478, -3.74, 0.316], [-1.619, 4.675, 0.316], [-4.858, -0.935, 0.316], [-6.478, 1.87, 0.316], [-1.619, -0.935, 0.316], [-3.239, 1.87, 0.316], [-4.858, 4.675, 0.316], [-6.478, -3.74, 2.296], [-1.619, 4.675, 2.296], [-4.858, -0.935, 2.296], [-6.478, 1.87, 2.296], [-1.619, -0.935, 2.296], [-3.239, 1.87, 2.296], [-4.858, 4.675, 2.296], [-4.858, -2.805, 2.929], [-6.478, 0.0, 2.929], [-3.239, 0.0, 2.929], [-4.858, 2.805, 2.929], [0.0, 0.0, 2.929], [-1.619, 2.805, 2.929], [-3.239, 5.61, 2.929], [-4.851, -2.811, 4.926], [-6.489, -0.001, 4.91], [-3.239, -0.0, 4.912], [-4.868, 2.801, 4.926], [0.002, 0.01, 4.927], [-1.614, 2.815, 4.91], [-3.232, 5.6, 4.91], [-6.485, -3.727, 5.529], [-1.62, 4.673, 5.548], [-4.869, -0.93, 5.5], [-6.486, 1.855, 5.529], [-1.62, -0.948, 5.5], [-3.229, 1.875, 5.5], [-4.843, 4.673, 5.528], [-4.877, -0.928, 7.488], [-3.22, 1.88, 7.487], [-1.62, 4.672, 7.534], [-4.81, 4.667, 7.536], [-6.494, -3.697, 7.536], [-1.62, -0.955, 7.488], [-6.505, 1.832, 7.538], [-3.242, -0.0, 8.038], [-6.502, -5.589, 8.038], [-4.826, -2.796, 8.042], [-4.863, 2.772, 8.042], [-3.198, 5.625, 8.188], [-6.485, -0.045, 8.189], [-1.654, 2.829, 8.192], [-3.251, 0.001, 9.989], [-4.72, -2.819, 10.041], [-4.93, 2.693, 10.042], [-0.063, 0.116, 10.038], [-3.088, 5.696, 10.196], [-6.48, -0.172, 10.197], [-1.765, 2.883, 10.199], [-6.577, 1.805, 11.063], [-6.482, -3.628, 11.066], [-1.619, -0.827, 11.212], [-4.749, 4.62, 11.066], [-4.775, -1.003, 11.226], [-3.339, 1.826, 11.231], [-1.615, 4.672, 11.683], [-3.216, 0.0, 13.152], [-6.361, -2.568, 13.278], [-3.869, 4.014, 13.28], [-7.498, 1.379, 13.296], [-2.251, 2.229, 13.981], [-5.625, -0.278, 13.984], [-3.379, 6.476, 13.976], [-6.451, 3.748, 13.685], [-1.594, 4.68, 14.604], [-4.778, 1.96, 14.816], [-0.732, 0.384, 14.822], [-4.12, -2.323, 14.809], [-6.446, -2.812, 15.867], [-3.213, 0.005, 15.86], [-7.253, 1.416, 15.88], [-4.036, 4.216, 15.869], [-1.594, 4.685, 17.449], [-4.833, 1.871, 17.466], [-0.784, 0.465, 17.466], [-4.019, -2.326, 17.462], [-6.454, -2.793, 18.523], [-3.213, 0.002, 18.533], [-7.26, 1.4, 18.577], [-4.015, 4.22, 18.535], [-2.405, 2.346, 19.318], [-5.649, -0.46, 19.352], [-3.207, 6.546, 19.359], [-6.446, 3.744, 19.328], [-1.605, 4.69, 20.167], [-4.837, 1.888, 20.119], [-0.767, 0.46, 20.108], [-4.012, -2.339, 20.117], [-6.472, -2.797, 21.143], [-3.233, 0.024, 21.159], [-7.228, 1.402, 21.277], [-4.012, 4.194, 21.218]]}, "structure_relaxed_in_r2scan": {"lattice_angstrom": [[-1.619, 8.415, 0.0], [-6.478, -5.61, 0.0], [-2.088, -1.131, 37.261]], "species": ["In", "In", "In", "In", "Ni", "Ni", "Ni", "In", "In", "In", "In", "O", "O", "O", "O", "O", "O", "O", "Zn", "Zn", "Zn", "Zn", "Zn", "Zn", "O", "O", "O", "O", "O", "O", "O", "Zn", "Zn", "Zn", "Zn", "Zn", "Zn", "Zn", "O", "O", "O", "O", "O", "O", "O", "Zn", "Zn", "Zn", "Zn", "Zn", "Zn", "Zn", "O", "O", "O", "O", "O", "O", "O", "Zn", "Zn", "Zn", "Zn", "Zn", "Zn", "Zn", "O", "O", "O", "O", "O", "O", "O", "Zn", "Zn", "Zn", "Zn", "Zn", "Zn", "Zn", "O", "O", "O", "O", "O", "O", "O", "Zn", "Zn", "Zn", "Zn", "Zn", "Zn", "Zn", "O", "O", "O", "O", "O", "O", "O", "Zn", "Zn", "Zn", "Zn", "Zn", "Zn", "Zn", "O", "O", "O", "O", "O", "O", "O", "Zn", "Zn", "Zn", "Zn", "Zn", "Zn", "Zn", "O", "O", "O", "O", "O", "O", "O", "In", "In", "In", "In", "In", "In", "In", "Ni", "Ni", "Ni", "Ni", "In", "In", "In", "In", "Ni", "Ni", "Ni", "Ni", "In", "In", "In", "In", "In", "In", "In", "In", "Ni", "Ni", "Ni", "Ni", "In", "In", "In", "In", "Ni", "Ni", "Ni", "Ni", "In", "In", "In", "In"], "cartesian_positions_angstrom": [[-5.137, -3.988, -14.396], [-1.971, -1.328, -14.367], [-2.769, 3.149, -14.258], [-6.006, 0.217, -14.328], [-1.129, 1.29, -13.55], [-4.4, -1.695, -13.552], [-5.15, 2.57, -13.197], [-7.742, 2.083, -12.759], [-3.488, 0.578, -12.719], [-6.707, -1.96, -12.289], [-4.908, 4.815, -11.761], [-4.877, 2.677, -11.136], [-5.062, -2.722, -10.903], [-3.251, 5.664, -10.877], [-6.545, -0.162, -10.777], [-8.048, 2.678, -10.709], [-1.512, 2.859, -10.691], [-3.277, 0.112, -10.644], [-6.355, 1.737, -10.144], [-3.231, 2.068, -10.126], [-1.688, -0.969, -10.117], [-4.862, -0.936, -10.037], [-1.782, 4.758, -10.013], [-6.445, -3.884, -10.028], [-6.438, 1.838, -8.193], [-3.24, 1.911, -8.179], [-1.62, -0.925, -8.151], [-4.852, -0.935, -8.098], [-1.642, 4.698, -8.077], [-6.479, -3.771, -8.098], [-4.873, 4.673, -8.109], [-3.322, 5.605, -7.514], [-4.819, -2.836, -7.519], [-4.863, 2.862, -7.53], [-3.228, 0.039, -7.529], [-8.068, 2.751, -7.518], [-1.613, 2.812, -7.502], [-6.478, -0.008, -7.484], [-4.867, -2.801, -5.518], [-6.476, -0.0, -5.517], [-3.234, 0.011, -5.547], [-4.86, 2.796, -5.532], [0.008, -0.011, -5.542], [-1.62, 2.802, -5.527], [-3.241, 5.618, -5.515], [-6.476, -3.746, -4.916], [-1.628, 4.678, -4.913], [-4.848, -0.936, -4.915], [-6.47, 1.869, -4.905], [-1.62, -0.931, -4.913], [-3.244, 1.875, -4.91], [-4.862, 4.672, -4.922], [-6.478, -3.74, -2.929], [-1.619, 4.675, -2.929], [-4.858, -0.935, -2.929], [-6.478, 1.87, -2.929], [-1.619, -0.935, -2.929], [-3.239, 1.87, -2.929], [-4.858, 4.675, -2.929], [-4.858, -2.805, -2.296], [-6.478, 0.0, -2.296], [-3.239, 0.0, -2.296], [-4.858, 2.805, -2.296], [0.0, 0.0, -2.296], [-1.619, 2.805, -2.296], [-3.239, 5.61, -2.296], [-4.858, -2.805, -0.316], [-6.478, 0.0, -0.316], [-3.239, 0.0, -0.316], [-4.858, 2.805, -0.316], [0.0, 0.0, -0.316], [-1.619, 2.805, -0.316], [-3.239, 5.61, -0.316], [-6.478, -3.74, 0.316], [-1.619, 4.675, 0.316], [-4.858, -0.935, 0.316], [-6.478, 1.87, 0.316], [-1.619, -0.935, 0.316], [-3.239, 1.87, 0.316], [-4.858, 4.675, 0.316], [-6.478, -3.74, 2.296], [-1.619, 4.675, 2.296], [-4.858, -0.935, 2.296], [-6.478, 1.87, 2.296], [-1.619, -0.935, 2.296], [-3.239, 1.87, 2.296], [-4.858, 4.675, 2.296], [-4.858, -2.805, 2.929], [-6.478, 0.0, 2.929], [-3.239, 0.0, 2.929], [-4.858, 2.805, 2.929], [0.0, 0.0, 2.929], [-1.619, 2.805, 2.929], [-3.239, 5.61, 2.929], [-4.848, -2.815, 4.919], [-6.488, -0.0, 4.902], [-3.238, -0.001, 4.905], [-4.868, 2.8, 4.919], [0.005, 0.011, 4.919], [-1.611, 2.812, 4.902], [-3.232, 5.598, 4.903], [-6.483, -3.726, 5.542], [-1.618, 4.673, 5.551], [-4.868, -0.932, 5.502], [-6.485, 1.856, 5.541], [-1.616, -0.948, 5.502], [-3.227, 1.876, 5.504], [-4.841, 4.672, 5.54], [-4.876, -0.932, 7.476], [-3.22, 1.879, 7.478], [-1.616, 4.67, 7.523], [-4.807, 4.664, 7.536], [-6.491, -3.698, 7.539], [-1.614, -0.956, 7.476], [-6.504, 1.832, 7.538], [-3.238, -0.004, 8.045], [-6.503, -5.59, 8.061], [-4.82, -2.794, 8.064], [-4.859, 2.767, 8.063], [-3.189, 5.626, 8.198], [-6.481, -0.05, 8.202], [-1.655, 2.831, 8.206], [-3.244, -0.012, 9.979], [-4.709, -2.82, 10.053], [-4.919, 2.689, 10.054], [-0.059, 0.116, 10.053], [-3.093, 5.698, 10.179], [-6.465, -0.155, 10.183], [-1.756, 2.865, 10.19], [-6.573, 1.801, 11.065], [-6.476, -3.619, 11.064], [-1.622, -0.838, 11.21], [-4.727, 4.619, 11.065], [-4.776, -0.994, 11.23], [-3.321, 1.809, 11.226], [-1.604, 4.674, 11.751], [-3.218, 0.007, 13.131], [-6.366, -2.578, 13.283], [-3.876, 4.035, 13.295], [-7.496, 1.366, 13.298], [-2.269, 2.235, 14.002], [-5.62, -0.293, 13.996], [-3.375, 6.486, 13.993], [-6.46, 3.74, 13.703], [-1.593, 4.676, 14.642], [-4.777, 1.954, 14.819], [-0.75, 0.378, 14.817], [-4.12, -2.319, 14.816], [-6.455, -2.815, 15.867], [-3.212, 0.007, 15.856], [-7.241, 1.421, 15.873], [-4.042, 4.228, 15.87], [-1.595, 4.676, 17.439], [-4.831, 1.866, 17.472], [-0.786, 0.451, 17.458], [-4.027, -2.326, 17.462], [-6.456, -2.8, 18.552], [-3.213, -0.0, 18.565], [-7.262, 1.389, 18.596], [-4.018, 4.221, 18.573], [-2.405, 2.346, 19.327], [-5.648, -0.463, 19.388], [-3.209, 6.543, 19.371], [-6.451, 3.739, 19.338], [-1.611, 4.69, 20.172], [-4.832, 1.89, 20.137], [-0.779, 0.452, 20.115], [-4.008, -2.345, 20.146], [-6.467, -2.802, 21.172], [-3.238, 0.03, 21.199], [-7.222, 1.426, 21.306], [-4.013, 4.199, 21.25]]}}], "notes_on_the_results": {"known_limit": "This design's search didn't favour stoichiometric faces.", "notes": ["in cell 1 the two interfaces together hold much more O than the semiconductor's formula gives, as the search could add and remove atoms; a real contact with less O to draw on could have another barrier", "the chemical potentials given are in the middle of the range that the two crystals allow; the search could add or remove atoms at those, as if from a reservoir, and the interface energy includes what that gained; had the two crystals been their only source, with pure elements left over, the same cells would give about 1.8 J/m², or less if those elements reacted in turn", "at electron barriers under 0.37 eV the Fermi level is inside r²SCAN's own conduction band, whose electrons may hold the barrier up"]}, "run_times": ["structure search with the learned potential PET-MAD (172 atoms): 1,020 s on 16 vCPUs (AMD EPYC).", "r²SCAN relaxation in our DFT code (172 atoms): 118 s on 16 vCPUs (Intel Xeon).", "r²SCAN single point in our DFT code (172 atoms): 1,052 s on 16 vCPUs (AMD EPYC)."]}